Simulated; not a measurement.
{"series": "In through openings in monolayer GaS", "what_changes": "the opening", "about": "These values are gathered from the members' own records, and the series may have further members that aren't given here. A pair of members is compared in the methods that have both. The methods disagree on it if two put it in opposite orders, each by more than any stated margin, and it's otherwise too close to tell if one is within that margin. Signs are counted likewise. A percentage is null where the mean size is within the margin. Agreement between methods doesn't show that they're right.", "quantities": [{"quantity": "the barrier for one neutral atom to pass through, from where it lands on the upper face (0 where it falls into the opening; a low one can hide a deep trap, as it leaves out the energy to get away), in eV", "methods_and_checks": ["Plane-wave PAW DFT in our DFT code, on a neutral, free-standing sheet. r²SCAN+rVV10 (in TaS₂ and NbS₂, rev-vdW-DF2) relaxed the minima and paths, which the learned potential PET-MAD-S 1.6 proposed, and the other functionals are single points at its structures. The barriers are unchecked, as we found no measured one for a metal's passage through a known opening. Against related measurements, mostly on supported sheets or bulk crystals, r²SCAN+rVV10 missed two of our marks. Taking a top under the free atom's energy plus 0.3 eV as passable, it gave 4 of 5 reported outcomes (3 of them inferred with DFT's help), but not the only one that was blocked, Au at bilayer silica. For K on graphene it gave a binding 46% (0.46 eV) stronger, and a height just over 7% lower, than those on graphite, against marks of 25% and 7%. It met our marks on 6 bond lengths in graphene's holes (1.2% off on average; 4 are EXAFS fits of N-doped carbon powders) and on adatoms' sites and magnetism (5 of 6 right, but not Co's site). The search can miss a lower path or minimum. A second one, with other random starts and twice the effort, moved 5 of 58 random cases' barriers by over 0.1 eV: one down by 0.4 eV (53%), and four up by 8 to 14%. Another learned potential led DFT to a barrier over 0.1 eV lower in 2 of 27 (by 4 to 5%), and to such a deeper minimum in 1 of 28 (by 7% of its binding). Cells about twice as large moved 10 barriers by 0.05 eV on average (1.5% of their mean, but 45% of the smallest), and their binding energies by up to 7%, though the cases that depend most on the k-mesh weren't among them. In 4 cases VASP, on the same structures, differed by up to 0.02 eV in the barrier (at most 8%) and up to 0.13 eV in the binding energy (29% of that one)."], "members": [{"member": "no defect", "r²SCAN+rVV10": 2.92, "HSE06+rVV10": 2.82, "rev-vdW-DF2": 3.3, "RPBE": 3.6}, {"member": "one S vacancy in the upper face", "r²SCAN+rVV10": 2.84, "HSE06+rVV10": 2.75, "rev-vdW-DF2": 2.54, "RPBE": 2.74}], "agreement": {"margin": 0.1, "all methods": {"on_each_member's_sign": {"agree": 2, "disagree": 0}, "on_each_pair's_order": {"agree": 0, "disagree": 0, "too_close_to_tell": 1}}, "HSE06+rVV10 against r²SCAN+rVV10": {"on_each_member's_sign": {"agree": 2, "disagree": 0}, "on_each_pair's_order": {"agree": 0, "disagree": 0, "too_close_to_tell": 1}, "mean_difference": -0.095, "mean_absolute_difference_as_percent_of_the_mean_size": 3.3, "mean_absolute_difference_in_changes_between_members_as_percent_of_their_mean_size": null}, "rev-vdW-DF2 against r²SCAN+rVV10": {"on_each_member's_sign": {"agree": 2, "disagree": 0}, "on_each_pair's_order": {"agree": 0, "disagree": 0, "too_close_to_tell": 1}, "mean_difference": 0.04, "mean_absolute_difference_as_percent_of_the_mean_size": 11.8, "mean_absolute_difference_in_changes_between_members_as_percent_of_their_mean_size": null}, "RPBE against r²SCAN+rVV10": {"on_each_member's_sign": {"agree": 2, "disagree": 0}, "on_each_pair's_order": {"agree": 0, "disagree": 0, "too_close_to_tell": 1}, "mean_difference": 0.29, "mean_absolute_difference_as_percent_of_the_mean_size": 13.5, "mean_absolute_difference_in_changes_between_members_as_percent_of_their_mean_size": null}}}, {"quantity": "the atom's binding energy in the deepest minimum that was found at the opening with the sheet's atoms in their places, from the free atom (positive where it binds), in eV", "methods_and_checks": ["Plane-wave PAW DFT in our DFT code, on a neutral, free-standing sheet. r²SCAN+rVV10 (in TaS₂ and NbS₂, rev-vdW-DF2) relaxed the minima and paths, which the learned potential PET-MAD-S 1.6 proposed, and the other functionals are single points at its structures. The barriers are unchecked, as we found no measured one for a metal's passage through a known opening. Against related measurements, mostly on supported sheets or bulk crystals, r²SCAN+rVV10 missed two of our marks. Taking a top under the free atom's energy plus 0.3 eV as passable, it gave 4 of 5 reported outcomes (3 of them inferred with DFT's help), but not the only one that was blocked, Au at bilayer silica. For K on graphene it gave a binding 46% (0.46 eV) stronger, and a height just over 7% lower, than those on graphite, against marks of 25% and 7%. It met our marks on 6 bond lengths in graphene's holes (1.2% off on average; 4 are EXAFS fits of N-doped carbon powders) and on adatoms' sites and magnetism (5 of 6 right, but not Co's site). The search can miss a lower path or minimum. A second one, with other random starts and twice the effort, moved 5 of 58 random cases' barriers by over 0.1 eV: one down by 0.4 eV (53%), and four up by 8 to 14%. Another learned potential led DFT to a barrier over 0.1 eV lower in 2 of 27 (by 4 to 5%), and to such a deeper minimum in 1 of 28 (by 7% of its binding). Cells about twice as large moved 10 barriers by 0.05 eV on average (1.5% of their mean, but 45% of the smallest), and their binding energies by up to 7%, though the cases that depend most on the k-mesh weren't among them. In 4 cases VASP, on the same structures, differed by up to 0.02 eV in the barrier (at most 8%) and up to 0.13 eV in the binding energy (29% of that one)."], "members": [{"member": "no defect", "r²SCAN+rVV10": 0.8, "HSE06+rVV10": 0.83, "rev-vdW-DF2": 0.93, "RPBE": 0.41}, {"member": "one S vacancy in the upper face", "r²SCAN+rVV10": 1.9, "HSE06+rVV10": 1.92, "rev-vdW-DF2": 1.77, "RPBE": 1.21}], "agreement": {"margin": 0.1, "all methods": {"on_each_member's_sign": {"agree": 2, "disagree": 0}, "on_each_pair's_order": {"agree": 1, "disagree": 0}}, "HSE06+rVV10 against r²SCAN+rVV10": {"on_each_member's_sign": {"agree": 2, "disagree": 0}, "on_each_pair's_order": {"agree": 1, "disagree": 0}, "mean_difference": 0.025, "mean_absolute_difference_as_percent_of_the_mean_size": 1.9, "mean_absolute_difference_in_changes_between_members_as_percent_of_their_mean_size": 0.9}, "rev-vdW-DF2 against r²SCAN+rVV10": {"on_each_member's_sign": {"agree": 2, "disagree": 0}, "on_each_pair's_order": {"agree": 1, "disagree": 0}, "mean_difference": 0.0, "mean_absolute_difference_as_percent_of_the_mean_size": 9.6, "mean_absolute_difference_in_changes_between_members_as_percent_of_their_mean_size": 23.6}, "RPBE against r²SCAN+rVV10": {"on_each_member's_sign": {"agree": 2, "disagree": 0}, "on_each_pair's_order": {"agree": 1, "disagree": 0}, "mean_difference": -0.54, "mean_absolute_difference_as_percent_of_the_mean_size": 40.0, "mean_absolute_difference_in_changes_between_members_as_percent_of_their_mean_size": 27.3}}}]}